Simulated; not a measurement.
{"formula": "LiHgInF6", "space_group": "P4_2nm", "property": "orbital make-up of the electronic states", "method": {"name": "r²SCAN, with Löwdin's projections of the states", "program": "our DFT code", "known_error": "In our tests on 61 crystals, our DFT code and VASP agreed within 0.05 eV on a centre and 1 point on a share nine times in ten, but another choice of orbitals often changes a share by 10 to 60% of itself, and typically moves a centre by 0.1 eV, or by 0.3 for an early metal's d and 0.7 for a metal's p."}, "notes": ["Our DFT code projects the states on free atoms' orbitals, made orthogonal by Löwdin's method, and our own script averages over energy, so counts and shares are approximate.", "A shell's centre is the mean energy of the middle 80% of its filled states, over all its element's atoms, and its marks are the means around their 10% and 90% points. Its count includes its share of the bonds, so a formally empty shell has one too.", "What a shell has below the lowest energy that is counted, as in the 2s bands of N, O and F, is left out, so its count can be short.", "Energies are from the valence-band top, and states are counted down to −12 eV, or −17 for Hg 5d and In 5s. A shell may have gaps between its marks, so its centre is a mean and needn't be a level. Weight in a distant band can pull a mark far out, and the centre too.", "The shares of the highest filled and the lowest empty state are means over any states that are degenerate with them. Those within 0.3 eV can differ, since a flatter band nearby can outweigh that state.", "These states are calculated without spin–orbit coupling, which would split Hg 5d and In 5p.", "The remaining notes are on the crystal's structure and ground state.", "The gap of a halide in r²SCAN is typically 25 to 35% too narrow, by our tests.", "With spin–orbit coupling a gap in r²SCAN is usually too narrow, so it needn't be nearer the real one than the gap without."], "caution": "Some of these results are doubtful; see the notes after them.", "values": {"filled_shells": {"Hg 5d": {"electrons_per_atom": 9.9, "centre_eV": -3.52, "lower_mark_eV": -4.9, "upper_mark_eV": -0.7}, "In 5s": {"electrons_per_atom": 0.4, "centre_eV": -4.91, "lower_mark_eV": -5.5, "upper_mark_eV": -3.3}, "In 5p": {"electrons_per_atom": 0.5, "centre_eV": -3.26, "lower_mark_eV": -4.7, "upper_mark_eV": -1.8}, "F 2p": {"electrons_per_atom": 5.7, "centre_eV": -2.34, "lower_mark_eV": -4.5, "upper_mark_eV": -1.0}}, "shares_within_0.3_eV_of_the_valence_band_top_percent": {"F 2p": 64, "Hg 5d": 34, "the rest": 2}, "shares_within_0.3_eV_of_the_conduction_band_bottom_percent": {"In 5s": 14, "F 2p": 14, "In 5p": 1, "the rest": 71}, "shares_of_the_highest_filled_state_percent": {"F 2p": 65, "Hg 5d": 33, "the rest": 1}, "shares_of_the_lowest_empty_state_percent": {"In 5s": 15, "F 2p": 12, "the rest": 73}}, "structure": {"cell": {"a": 4.957, "c": 10.029}, "sites": [["Li", "2a", 0, 0, 0], ["Hg", "2a", 0, 0, 0.3302], ["In", "2a", 0, 0, 0.6624], ["F", "4c", 0.1798, 0.1798, 0.8291], ["F", "4c", 0.2037, 0.2037, 0.149], ["F", "4c", 0.2066, 0.2066, 0.5128]], "relaxed_in": "r²SCAN", "starting_structure": "a calculated one from the Alexandria database"}, "ground_state": {"method": "r²SCAN", "program": "our DFT code", "energy_above_hull_meV_per_atom": 40, "magnetic_order": "none"}, "notes_on_the_results": {"notes": ["The rest of the states lies in shells that aren't named, such as most elements' outer s, or in no orbital, as between the atoms. At the conduction-band bottom it is so large that the named shells are a poor description. Most metals' empty p shells aren't projected on, so their neighbours' counts and shares take in part of that weight."]}, "run_times": {"this_property": ["Our DFT code, r²SCAN single point with density of states (18 atoms, 75 k-points, 726-point k-mesh for the density of states): 15 s on 16 vCPUs (AMD EPYC)."]}}